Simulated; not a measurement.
{"formula": "C4H16Cl2N8NiS4", "space_group": "I4", "property": "electric field gradients and quadrupole couplings", "method": {"name": "r²SCAN+rVV10", "program": "our DFT code", "known_error": "In our tests on 74 crystals, none a known magnet or with a U, 83 quadrupole couplings lay typically 10% from the measured ones, but small ones can be far off, and in four salts with nearly degenerate d orbitals Fe's Mössbauer splittings were mostly 1.6 to 3 times too large."}, "notes": ["The gradients are for atoms at rest. Vzz is the tensor's principal value of largest size. A coupling is the size of eQVzz/h, for the isotope's tabulated quadrupole moment Q (Stone, IAEA, INDC(NDS)-0833, 2021). A site's number counts its element's sites in the structure's order.", "The gradient at Ni is less sure than the known error says. In our repeats of gradients over 0.3 × 10²¹ V/m² that passed our other checks, our DFT code's and VASP's sizes differed by over a quarter at 17 of 48 sites of Ni and 12 of 44 of Ir, against 4% of all others.", "The gradients are those of the magnetic state, whose order, uneven filling of the orbitals or slight distortion can give a site a gradient or an asymmetry that the structure's symmetry forbids. Where it makes a site's atoms differ, the largest is given. An NQR line leaves out the hyperfine field of that order, which would split it.", "Our tests had no ²H, and no ¹⁴N in a molecule. Where water or a CH₃, NH₃ or NH₄ group turns, a measured coupling is an average, and can be far smaller.", "The remaining notes are on the crystal's structure and ground state.", "Without a U, the gap in r²SCAN+rVV10 of a compound with moments on an open d shell can be several times too narrow.", "r²SCAN+rVV10 can choose the wrong magnetic order, or give one to a crystal that really has none."], "values": {"sites": {"Ni": {"Vzz_1e21_V_per_m2": 4.11, "asymmetry": 0.0, "isotope": "61Ni", "quadrupole_coupling_size_MHz": 16.1, "highest_NQR_line_MHz": 8.04}, "C": {"Vzz_1e21_V_per_m2": 2.98, "asymmetry": 0.28}, "N1": {"Vzz_1e21_V_per_m2": -7.91, "asymmetry": 0.29, "isotope": "14N", "quadrupole_coupling_size_MHz": 3.91, "highest_NQR_line_MHz": 3.21}, "N2": {"Vzz_1e21_V_per_m2": -7.39, "asymmetry": 0.36, "isotope": "14N", "quadrupole_coupling_size_MHz": 3.65, "highest_NQR_line_MHz": 3.07}, "H1": {"Vzz_1e21_V_per_m2": 3.66, "asymmetry": 0.18, "isotope": "2H", "quadrupole_coupling_size_MHz": 0.253, "highest_NQR_line_MHz": 0.201}, "H2": {"Vzz_1e21_V_per_m2": 3.39, "asymmetry": 0.2, "isotope": "2H", "quadrupole_coupling_size_MHz": 0.234, "highest_NQR_line_MHz": 0.187}, "H3": {"Vzz_1e21_V_per_m2": 3.37, "asymmetry": 0.19, "isotope": "2H", "quadrupole_coupling_size_MHz": 0.233, "highest_NQR_line_MHz": 0.185}, "H4": {"Vzz_1e21_V_per_m2": 3.44, "asymmetry": 0.16, "isotope": "2H", "quadrupole_coupling_size_MHz": 0.238, "highest_NQR_line_MHz": 0.188}, "S": {"Vzz_1e21_V_per_m2": 21.0, "asymmetry": 0.17, "isotope": "33S", "quadrupole_coupling_size_MHz": 35.2, "highest_NQR_line_MHz": 17.7}, "Cl1": {"Vzz_1e21_V_per_m2": 7.38, "asymmetry": 0.0, "Vzz_axis": "along c (towards a neighbouring Ni)", "isotope": "35Cl", "quadrupole_coupling_size_MHz": 14.6, "highest_NQR_line_MHz": 7.29}, "Cl2": {"Vzz_1e21_V_per_m2": 4.47, "asymmetry": 0.0, "Vzz_axis": "along c (towards a neighbouring Ni)", "isotope": "35Cl", "quadrupole_coupling_size_MHz": 8.83, "highest_NQR_line_MHz": 4.41}}}, "structure": {"cell": {"a": 9.544, "c": 8.754}, "sites": [["Ni", "2a", 0, 0, 0.0004], ["C", "8c", 0.1533, 0.3269, 0.0785], ["N", "8c", 0.0453, 0.6993, 0.5445], ["N", "8c", 0.2091, 0.2592, 0.1962], ["H", "8c", 0.0113, 0.3478, 0.4618], ["H", "8c", 0.0021, 0.7796, 0.6039], ["H", "8c", 0.162, 0.8269, 0.2217], ["H", "8c", 0.2006, 0.7888, 0.7592], ["S", "8c", 0.0247, 0.2529, 0.9679], ["Cl", "2a", 0, 0, 0.2744], ["Cl", "2a", 0, 0, 0.714]], "relaxed_in": "r²SCAN+rVV10", "starting_structure": "a calculated one from the Materials Project"}, "ground_state": {"method": "r²SCAN+rVV10", "program": "our DFT code", "energy_above_hull_meV_per_atom": 67, "magnetic_order": "antiferromagnetic"}, "notes_on_the_results": {"notes": ["By Löwdin's projections, Cl1's p orbital along the axis of Vzz holds 1.82 electrons, and the two across it 1.90 each on average; Cl2's p orbital along the axis of Vzz holds 1.83 electrons, and the two across it 1.89 each on average. These counts move charge from anions to cations, so they compare only between sites with like neighbours, and to about 0.03 electron. In our tests an imbalance of under 0.2 electron followed the gradient poorly.", "The remaining notes are on the crystal's structure and ground state.", "The spins lie 8.0 Å or more apart and hardly couple, so they would be paramagnetic at all but the lowest temperatures."]}, "run_times": {"this_property": ["Our DFT code, r²SCAN+rVV10 single point with electric field gradients (70 atoms, 64 k-points, spin-polarised): 2.5 min on 16 vCPUs (Intel Xeon).", "Our DFT code, r²SCAN+rVV10 single point (70 atoms, 64 k-points, spin-polarised): 3.7 min on 16 vCPUs (Intel Xeon).", "Together these used 1.7 vCPU-hours."]}}